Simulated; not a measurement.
{"formula": "Y2Fe2Si2B", "space_group": "C2/m", "property": "magnetic ordering temperature, exchange couplings and magnons", "method": {"name": "r²SCAN linear response, with a classical Monte Carlo", "program": "The DFT code and UppASD 6.0.2"}, "notes": ["The spins are turned slightly, with all the electrons free to relax, and the energy is mapped on E = −Σ J e·e over pairs of unit vectors, so a positive J favours parallel spins.", "The Curie–Weiss temperature is much rougher than an ordering temperature, and can have the wrong sign where couplings compete.", "A coupling's neighbours are the number of such pairs that an atom of its first site has, on average.", "The remaining notes are on the crystal's structure and ground state.", "r²SCAN puts the magnetic metals Cr, Fe and Co too low in energy beside many of their compounds, so one that has been made can seem unstable, most of all where that element is among its competing phases.", "r²SCAN can give a metal moments that are too large, or that the real one lacks, and can choose the wrong order."], "caution": "Some of these results are doubtful; see the notes after them.", "structure": {"cell": {"a": 10.48, "b": 4.038, "c": 6.84, "beta": 129.22}, "sites": [["Y", "4i", 0.4404, 0, 0.1791], ["Fe", "4i", 0.2089, 0, 0.3159], ["Si", "4i", 0.1657, 0, 0.6059], ["B", "2a", 0, 0, 0]], "relaxed_in": "r²SCAN", "starting_structure": "a calculated one, made by putting other elements into a structure from the Materials Project or the Crystallography Open Database and relaxing it with the learned potential PET-OMat"}, "values": {"neel_temperature_K": 340, "mean_field_temperature_K": 526, "curie_weiss_temperature_K": -844, "model_keeps_the_order": true, "magnon_bandwidth_meV": 358, "fastest_magnon_speed_km_per_s": 150, "slowest_magnon_speed_km_per_s": 93, "mean_spins_with_what_they_induce_μB": {"Fe": 0.85}, "chief_couplings": [{"pair": "Fe–Fe", "distance_Å": 2.9, "neighbours": 2, "spins": "opposed", "J_meV": -39.9}, {"pair": "Fe–Fe", "distance_Å": 3.73, "neighbours": 1, "spins": "opposed", "J_meV": -46.4}, {"pair": "Fe–Fe", "distance_Å": 4.04, "neighbours": 2, "spins": "parallel", "J_meV": -12.6}, {"pair": "Fe–Fe", "distance_Å": 5.5, "neighbours": 2, "spins": "opposed", "J_meV": -4.7}, {"pair": "Fe–Fe", "distance_Å": 5.74, "neighbours": 4, "spins": "parallel", "J_meV": -4.5}, {"pair": "Fe–Fe", "distance_Å": 6.36, "neighbours": 2, "spins": "opposed", "J_meV": -8.0}]}, "ground_state": {"method": "r²SCAN", "program": "dft", "energy_above_hull_meV_per_atom": 46, "magnetic_order": "antiferromagnetic"}, "notes_on_the_results": {"notes": ["The state that began with all its spins parallel has lost its moments, and lies 29 meV per spin above this order in r²SCAN, which is far less than parallel spins do in the model. So its spins don't follow the model, and none of these values can be relied on.", "In this calculation it is a metal.", "All of one atom's couplings add up to: Fe +136 meV. In such a sum each counts as positive where it favours this order. The model fades them out between 12 and 24 Å, and each sum is of the faded ones, though the chief couplings are given whole. In the model, parallel spins lie 177 meV per spin above this order, with the structure held.", "In the model this order is stable against every small turn, so no spiral, canting or other order lies lower.", "Moments this small change their size as they turn, which the model leaves out, so the temperatures may be wrong by a factor of two or more. Couplings that oppose this order cancel 32% of those that favour it. The Monte Carlo's figure is sensitive to errors in that share.", "The magnons are from linear spin-wave theory without anisotropy. The higher magnons would be broadened by the electrons' spin flips. The model holds these small moments at a fixed size, so its magnons may be far off.", "The response is on a k-mesh of 882 points, with a smearing of 0.1 eV.", "A metal's distant couplings converge slowly. In our test on 142 metals of up to 16 atoms, by the force theorem, a k-mesh 1.5 times as fine, with the couplings faded out by 36 Å, changed the mean-field temperature by a median 1%. It changed those stiffnesses and magnon speeds that we would give as values by a median 3%, and one in ten by over 14%, and it reversed the order's stability against small turns in 9 of the metals."]}, "run_times": {"this_property": ["r²SCAN single point (7 atoms, 144 k-points, spin-polarised, light settings): 14 s on 4 vCPUs (AMD EPYC).", "r²SCAN single point with exchange couplings (7 atoms, 882 k-points, spin-polarised): 8.1 min on 8 vCPUs (Intel Xeon).", "UppASD, classical Heisenberg Monte Carlo temperature scan with the model's ground state and spin waves (2 spins and 1,029 couplings per cell, supercells of some thousands of spins): 9.4 min on 2 vCPUs (AMD EPYC).", "Together these used 85 vCPU-minutes."]}}